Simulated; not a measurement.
{"formula": "Cr3Ir5", "space_group": "Amm2", "property": "orbital make-up of the electronic states", "method": {"name": "r²SCAN, with Löwdin's projections of the states", "program": "our DFT code", "known_error": "In our tests on 61 crystals, our DFT code and VASP agreed within 0.05 eV on a centre and 1 point on a share nine times in ten, but another choice of orbitals often changes a share by 10 to 60% of itself, and typically moves a centre by 0.1 eV, or by 0.3 for an early metal's d and 0.7 for a metal's p."}, "notes": ["Our DFT code projects the states on free atoms' orbitals, made orthogonal by Löwdin's method, and our own script averages over energy, so counts and shares are approximate.", "A shell's centre is the mean energy of the middle 80% of its filled states, over all its element's atoms, and its marks are the means around their 10% and 90% points. Its count includes its share of the bonds, so a formally empty shell has one too.", "Energies are from the Fermi level, and states are counted down to −12 eV, or −17 for Cr 3d. A shell may have gaps between its marks, so its centre is a mean and needn't be a level. Weight in a distant band can pull a mark far out, and the centre too.", "Densities of states are of both spins, and are converged to about 5%, except beside narrow peaks and in dips. Those at the Fermi level are averaged over about 0.1 eV, so beside a steep edge they take in its tail.", "The rest of the states lies in shells that aren't named, such as most elements' outer s, or in no orbital, as between the atoms. Most metals' empty p shells aren't projected on, so their neighbours' counts and shares take in part of that weight.", "These states are calculated without spin–orbit coupling, which would split Ir 5d.", "The remaining notes are on the crystal's structure and ground state.", "r²SCAN puts the magnetic metals Cr, Fe and Co too low in energy beside many of their compounds, so one that has been made can seem unstable, most of all where that element is among its competing phases.", "r²SCAN can give a metal moments that are too large, or that the real one lacks, and can choose the wrong order.", "r²SCAN's large moments on Cr made several metals' volumes over 5% too large in our tests."], "caution": "The crystal's structure or ground state is in some doubt; see the notes after the results.", "values": {"filled_shells": {"Cr 3d": {"electrons_per_atom": 5.0, "centre_eV": -2.24, "lower_mark_eV": -5.3, "upper_mark_eV": -0.5}, "Ir 5d": {"electrons_per_atom": 7.9, "centre_eV": -3.69, "lower_mark_eV": -6.2, "upper_mark_eV": -1.0}}, "states_at_the_fermi_level_per_eV_per_atom": 0.61, "mean_states_per_eV_per_atom_in_ranges_from_the_fermi_level": {"−1.5 to 0 eV": 1.08, "−0.3 to 0 eV": 0.66, "0 to 0.3 eV": 0.66, "0 to 1.5 eV": 0.78}, "shares_at_the_fermi_level_percent": {"Ir 5d": 47, "Cr 3d": 40, "the rest": 14}, "states_at_the_fermi_level_per_eV_per_atom_of_its_element": {"Cr 3d": 0.65, "Ir 5d": 0.46}}, "structure": {"cell": {"a": 4.331, "b": 5.42, "c": 9.319}, "sites": [["Cr", "2a", 0, 0, -0.004], ["Cr", "2a", 0, 0, 0.5], ["Cr", "2b", 0.5, 0, 0.169], ["Ir", "2b", 0.5, 0, 0.6653], ["Ir", "4d", 0, 0.2498, 0.2462], ["Ir", "4e", 0.5, 0.2518, 0.9174]], "relaxed_in": "r²SCAN", "starting_structure": "a calculated one, made by putting other elements into a structure from the Materials Project or the Crystallography Open Database and relaxing it with the learned potential PET-OMat"}, "ground_state": {"method": "r²SCAN", "program": "our DFT code", "energy_above_hull_meV_per_atom": 7, "magnetic_order": "ferrimagnetic"}, "notes_on_the_results": {"notes": ["Within 1.5 eV of the Fermi level the density of states, per eV and atom and averaged over about 0.1 eV, is highest (1.56) at −0.75 eV. Within 1.5 eV of the Fermi level it is lowest (0.61) at +0.05 eV.", "The remaining notes are on the crystal's structure and ground state.", "Another structure of this formula, one from Alexandria in space group Cmmm, lies 7 meV per atom below the crystal."]}, "run_times": {"this_property": ["Our DFT code, r²SCAN single point with density of states (8 atoms, 8×8×8 k-mesh, 2,940-point k-mesh for the density of states, spin-polarised): 88 s on 16 vCPUs (AMD EPYC)."]}}